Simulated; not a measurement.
{"film": "amorphous Ga₂O₃", "defect": "an oxygen vacancy", "method": "Plane-wave PAW DFT in VASP 6.6.1, with the potentials In_d, Ga_d_GW, Zn, O and H, at 450 eV, in a periodic amorphous cell of about 72 metal atoms, made self-consistent at the one k-point (¼, ¼, ¼). Each run begins with a rough one in PBEsol, which in a charged cell gives a BRMIX warning, as it starts from neutral atoms. Every run is a single point at a structure that r²SCAN relaxed in our DFT code, in a cell that a learned potential had quenched. A defect's structure is a minimum from a search about one site. It needn't be the lowest there, nor its charge the stable one. The cell has one defect for about 100 O, and a uniform background cancels any charge. Its O are matched to the perfect film's by the least movement, which also names any vacant site, and a distance from the defect is from the nearest of that site and its H. r²SCAN and LAK are meta-GGAs, and HSE06 is a screened hybrid. A shift is a core electron's binding energy, as XPS sees it, less its element's mean in the perfect cell. An initial-state shift has no hole, and is that of the depth of r²SCAN's 1s level, for the metals too. A shift with the hole comes from the cost in total energy of taking an electron from one atom's O 1s, In 3d, Ga 2p or Zn 2p shell and out of the cell, while the valence electrons relax, without spin, and the atoms and the other core electrons are held. That cost less the 1s level's depth is set against its mean over eight O, or two atoms of that metal, drawn at random from the perfect cell, and the difference is added to the initial-state shift. A defect's cell is aligned with the perfect one on the levels of the half of the atoms that lie furthest from the defect. The atoms described are any hydroxyl's O, the nearest metal to any H on metal and, where electrons are trapped, the nearby metal or pair of metals whose spheres gain most s electrons in r²SCAN. Beside an H, those must also match the metals that hold the electrons in our DFT code. If that leaves no O or no metal, the most changed one is added, which is that within 4 Å whose 1s level the defect moves most, up or down. In, Ga and Zn count as bonded to O within 2.65, 2.35 and 2.5 Å, and to H within 2.45, 2.2 and 2.25, and H to O within 1.3.", "film's_making": "The film is modelled by 8 cubic, periodic and stoichiometric cells of 180 atoms, with no surface and no hydrogen of their own. A learned potential cooled each from a melt, at 10 K/ps from 1,900 to 700 K, at no pressure. r²SCAN relaxed the cells to zero pressure, though a cube keeps a shear stress of about 1 GPa, and aged them: it put a vacancy (neutral, and +2) or a proton at each O, or a hydride beside each metal atom, relaxed, undid that and relaxed again, and kept any form that was over 0.04 eV lower with no O–O or metal–metal bond. A wider search can still find lower ones. A sputtered or ALD film isn't made so, and its structure may differ.", "known_errors": "An initial-state shift can have the wrong sign beside a defect: in our first 450 or so defects, r²SCAN's hole added 0.4 to 1.0 eV at a hydroxyl, and took 0.3 to 1.0 eV from a metal with trapped electrons, 0.2 ± 0.1 from a hydride's metal and 0.1 ± 0.2 from an O beside a vacancy. Beside a charged defect that was alone, with no free carriers, the shifts would be roughly 0.2 eV higher for each positive charge and lower for each negative one, which can be 100% of them, and that isn't added. The few drawn atoms leave the zero of the shifts with a hole unsure by about 0.04 eV, or 8% of a shift of 0.5 eV. In five defects' cells, a cutoff of 600 eV or four k-points moved r²SCAN's shifts by at most 0.01 eV, or 2% of their mean size. Between gases, such shifts were within about 5% of those of PySCF with all electrons, though each metal had only two or three gases. No larger cell was tried, and no second code has repeated a film.", "lab_check": "Against hydroxyls' measured O 1s shifts in eight crystalline hydroxides and oxyhydroxides, r²SCAN's were 14% (0.16 eV) off on average, mostly too small, which passes our bar of 25%. LAK's and HSE06's were 12% off. In amorphous InGaZnO₄, ZnGa₂O₄ and ZnAl₂O₄, seven separations of O 1s from a metal's line, less the same in that metal's own oxide, were 92% (0.23 eV) off in r²SCAN, which misses that bar, though the sources themselves scatter by 0.1 to 0.3 eV. The shifts of metal–metal bonds in GaSe and InSe had the right sign and were 33% too small, but are too few for a test. No shift at a vacancy or a hydride was checked.", "series": "XPS shifts: oxygen vacancies in amorphous Ga₂O₃", "cell": {"name": "cell 6, site 126", "atoms_with_no_defect": "Ga72 O108", "side_Å": 12.91, "film's_density_g/cm³": 5.26}, "charge": "0", "metals_about_the_vacant_site_in_the_perfect_film": "Ga3", "atoms_within_4_Å_of_the_defect_or_described_below,_by_their_numbers_in_this_cell,_xyz_in_Å": "the vacant site: 0.00 0.00 0.00; Ga 49: 0.16 -0.26 1.36; Ga 45: 1.05 1.16 -0.54; O 118: 0.81 -0.30 -2.00; Ga 52: -0.45 -1.56 -1.67; O 78: -1.79 -0.29 1.83; O 168: -2.17 -1.18 -1.09; O 133: 0.55 -2.03 1.91; O 122: 0.53 2.78 0.65; Ga 60: -2.93 -0.22 0.38; O 136: 0.70 0.94 2.74; O 124: 0.57 -2.86 -0.87; O 163: 0.80 2.20 -2.09; O 148: -2.82 1.48 -0.34; O 123: 3.02 1.11 -0.53; Ga 28: 0.01 2.68 2.43; Ga 30: 0.03 -3.56 0.87; Ga 22: 0.77 0.59 -3.63; O 103: -1.89 -3.38 0.79; O 76: -1.86 2.54 2.45", "atoms": [{"line": "O 1s of atom 118", "is": "the most changed O within 4 Å", "neighbours_(and_how_many_O_each_metal_has)": "Ga at 1.81 Å (4 O), Ga at 1.86 Å (5 O), Ga at 2.08 Å (4 O)", "from_the_defect_Å": 2.18, "in_the_perfect_film": "Ga at 1.81 Å (4 O), Ga at 1.86 Å (5 O), Ga at 2.15 Å (5 O)", "moved_from_there_Å": 0.29, "initial-state_shift_in_r²SCAN_eV": -0.13, "of_which_the_change_from_the_perfect_film_eV": 0.43, "shift_with_the_hole_eV": {"r²SCAN": -0.32, "LAK": -0.35, "HSE06": -0.33}}, {"line": "Ga 2p of atom 49", "is": "a metal with a share of the trapped electrons", "neighbours": "O at 1.89, 1.91 and 2.00 Å; nearest metal Ga at 2.54 Å", "from_the_defect_Å": 1.4, "in_the_perfect_film": "O at 1.79, 1.82, 1.85 and 1.89 Å; nearest metal Ga at 3.03 Å", "moved_from_there_Å": 0.48, "s_electrons_gained_in_r²SCAN": 0.11, "initial-state_shift_in_r²SCAN_eV": -0.12, "of_which_the_change_from_the_perfect_film_eV": -0.01, "shift_with_the_hole_eV": {"r²SCAN": -0.52, "LAK": -0.54, "HSE06": -0.54}}, {"line": "Ga 2p of atom 45", "is": "a metal with a share of the trapped electrons", "neighbours": "O at 1.88, 1.97, 2.08 and 2.08 Å; nearest metal Ga at 2.54 Å", "from_the_defect_Å": 1.65, "in_the_perfect_film": "O at 1.82, 1.86, 1.92, 2.02 and 2.15 Å; nearest metal Ga at 3.06 Å", "moved_from_there_Å": 0.24, "s_electrons_gained_in_r²SCAN": 0.07, "initial-state_shift_in_r²SCAN_eV": -0.12, "of_which_the_change_from_the_perfect_film_eV": 0.16, "shift_with_the_hole_eV": {"r²SCAN": -0.52, "LAK": -0.54, "HSE06": -0.54}}], "other_atoms_within_4_Å": {"columns": "the atom (and its neighbours), its distance from the defect in Å, its initial-state shift in r²SCAN, and the change in that from the perfect film, in eV", "rows": ["Ga 52 (4 O, was 5 O) 2.33 0.25 0.38", "O 78 (Ga3) 2.58 0.17 -0.21", "O 168 (Ga3) 2.70 0.65 0.33", "O 133 (Ga3) 2.84 -0.19 -0.26", "O 122 (Ga3) 2.90 -0.13 -0.18", "Ga 60 (4 O) 2.96 0.25 0.01", "O 136 (Ga3) 2.98 -0.03 -0.39", "O 124 (Ga3) 3.04 0.54 0.22", "O 163 (Ga3, was Ga2) 3.14 -0.58 0.17", "O 148 (Ga3) 3.20 0.20 0.01", "O 123 (Ga3) 3.26 0.05 -0.17", "Ga 28 (4 O) 3.62 0.03 -0.19", "Ga 30 (5 O) 3.66 -0.17 -0.07", "Ga 22 (5 O, was 4 O) 3.76 0.08 0.17", "O 103 (Ga3) 3.95 0.38 0.00", "O 76 (Ga3) 3.99 -0.24 -0.08"]}, "initial-state_shifts_in_r²SCAN_of_the_cell's_107_O": {"mean_change_from_the_perfect_film_of_the_12_within_4_Å_eV": -0.01, "greatest_eV": {"here": 1.2, "at_the_same_sites_in_the_perfect_film": 1.18}, "number_over_+0.8_eV": {"here": 2, "at_the_same_sites_in_the_perfect_film": 2}}, "mean_seconds_for_one_hole_on_16_vCPUs,_with_the_last_two_starting_from_r²SCAN's_orbitals": {"the start in PBEsol": 238, "r²SCAN": 319, "LAK": 353, "HSE06": 2419}, "run_times": ["r²SCAN ground state, with core levels and field gradients, in VASP, 2 runs (179 to 180 atoms): 647 to 824 s each on 16 vCPUs (AMD EPYC, Intel Xeon).", "single points with a core hole in r²SCAN, then LAK, then HSE06, in VASP, 3 runs (179 atoms): 2,556 to 3,846 s each on 16 vCPUs (AMD EPYC, Intel Xeon).", "LAK ground state, with core levels and field gradients, in VASP (179 atoms): 1,154 s on 16 vCPUs (AMD EPYC).", "HSE06 ground state, with core levels and field gradients, in VASP (179 atoms): 2,889 s on 16 vCPUs (AMD EPYC)."]}